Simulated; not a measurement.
{"formula": "InAl3P4", "space_group": "P-43m", "property": "point defect", "of": {"defect": "Mg on In's site"}, "method": {"name": "HSE06 supercell at one k-point, with the atoms relaxed from where r²SCAN left them after a search in PBEsol, and corrected for its size, with r²SCAN's changes of energy in a larger supercell of 96 atoms", "program": "VASP 6.6.1, with our DFT code for the band gap and the permittivities, and pydefect 0.10.1 for the correction", "known_error": "Only two deep acceptors' levels were checked, which were 0.06 and 0.13 eV deeper than measured; those tests had no larger supercell and no relaxation in the hybrid."}, "notes": ["Charges from +1 to −1 were calculated, in a supercell of 48 atoms whose images lie 9.7 Å apart. There, at one mean-value k-point, away from Γ, VASP relaxed eight defect structures with PBEsol, and then, with r²SCAN, the best at each charge that the defect held. A relaxation stops, often at its first step in the second functional, once it is predicted to gain under 4 meV more in the first or 8 meV in the second, and that gain is counted. One that runs out of steps may have up to 50 meV left. The size correction (after Kumagai and Oba) uses a static permittivity of 10.2.", "Only the nearest neighbours are listed, so longer bonds may be left out.", "The remaining notes are on the crystal's structure and ground state.", "The gap in r²SCAN is typically 20 to 30% too narrow, by our tests."], "caution": "Some of these results are doubtful; see the notes after them.", "values": {"host_band_gap_eV": 2.41, "stable_charges": [0, -1], "transition_levels": [{"charges": "0/-1", "above_valence_band_eV": 0.14, "below_conduction_band_eV": 2.27, "kind": "shallow acceptor"}]}, "structure": {"cell": {"a": 5.58}, "sites": [["In", "1a", 0, 0, 0], ["Al", "3c", 0, 0.5, 0.5], ["P", "4e", 0.261, 0.261, 0.261]], "relaxed_in": "r²SCAN", "starting_structure": "an ordered model of a disordered alloy, made by putting other elements into a structure from the Materials Project or the Crystallography Open Database and relaxing it with the learned potential PET-OMat"}, "ground_state": {"method": "r²SCAN", "program": "our DFT code", "energy_above_hull_meV_per_atom": 12, "magnetic_order": "none"}, "notes_on_the_results": {"notes": ["VASP then relaxed the perfect cell and three of the defect's structures in HSE06, on the same lattice. The perfect cell's atoms moved by up to 0.01 Å, which gained 0.00 eV, and the defect's structures were given the same moves beforehand. The valence-band top is the perfect cell's highest level, moved by r²SCAN's step from its k-point to the true top, and the gap of 2.4 eV is HSE06's by our DFT code.", "With r²SCAN, VASP also relaxed the states that are stable or nearly so in a larger supercell, of 96 atoms whose images lie 13.7 Å apart, and corrected them likewise. That changed their energies by 0.00 eV at −1. HSE06 wasn't run in that cell, and its energies at those charges are given the same changes.", "As the Fermi level rises through the gap, the defect's charge goes from 0 to −1. (0/−1) is shallow: no deeper state of its hole was found, and a hydrogen-like model with a calculated band mass of 1.1 free-electron masses binds it by roughly 0.14 eV. No positive state was found to be stable in the gap (though the crossing (+1/−1) lies only 0.23 eV inside the valence band).", "Counting from the valence-band top, the study from r²SCAN's energies, in the same gap, has (0/−1) shallow, about 0.14 eV from the valence-band top by a hydrogen-like model.", "At a charge of −1, it has 4 P at 2.49 Å, where In had 4 P at 2.52 Å.", "At a charge of +1 it can rearrange, but the best such structure that was found misses being stable by 0.60 eV where it comes nearest: it has 4 P at 2.40 to 2.52 Å, where In had 4 P at 2.52 Å, and lies 0.4 Å off the site, and 2 P atoms have moved 0.9 to 1.0 Å off their sites.", "The defect's own relaxation in HSE06 gained 0.01 eV at +1, 0.03 eV at 0 and 0.01 eV at −1.", "A shallow level's depth isn't the hybrid's own, since the model takes its mass and permittivity from the study in r²SCAN. HSE06 often makes so wide a gap too narrow, by a few tenths of an eV or, in the widest, by over 2 eV, so levels may lie further from one edge or both than is given, and one just inside the true gap may be missed."]}, "run_times": {"this_property": ["Our DFT code, r²SCAN single point (8 atoms, 54 k-points): 6 s on 4 vCPUs (AMD EPYC).", "Our DFT code, HSE06 single point (8 atoms, 54 k-points): 10 s on 16 vCPUs (AMD EPYC).", "Our DFT code, r²SCAN single point with band energies (8 atoms, 108 k-points, bands at 4 k-points): 5 s on 4 vCPUs (AMD EPYC).", "Our DFT code, r²SCAN DFPT Γ-point phonons, permittivity and Born charges with their ground state (8 atoms, 5×5×5 k-mesh, 5×5×5 k-mesh for the density and further k-points of its own for the field's response): 13 s on 16 vCPUs (AMD EPYC).", "pydefect, finite-size charge corrections, 10 runs: 2 s each on 4 vCPUs, summing to 20 s.", "Its runs, timed or not, include those on the perfect crystal, and the semilocal search for the defect's structures."]}}